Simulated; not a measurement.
{"material": "amorphous Al₀.₇Nb₀.₃O₁.₈ on monolayer WS₂", "family": "amorphous insulators on monolayer channels", "design": {"channel": "WS2", "host": "Al", "guest": "Nb", "share": 0.3, "nitrogen": 0}, "what": "one periodic stack of amorphous Al₀.₇Nb₀.₃O₁.₈ and monolayer WS₂, with two interfaces", "formula": "Al31Nb13W12H8O83S24", "method": "A stack is periodic, with one perfect trigonal prismatic sheet of 12 formula units between the two faces of a film of the insulator. The film was melted and quenched alone by the learned potential PET-MAD, with every mass set to 25 u, and four hydrogens on each face, which extra anions balance (two H₂O in an oxide). Restraints kept it within 21 Å, the anions apart, and each hydrogen on an anion near its face. That potential, with D3's dispersion, laid the sheet on the film and set the stack's height. Then r²SCAN+rVV10 relaxed its atoms for up to about eight steps at Γ, and r²SCAN at one other k-point lined up the sheet and the film's middle by the potentials at their atoms. The insulator's edges are medians over 6 cells of the glass alone, which PET-MAD quenched and r²SCAN relaxed. They are from PBE0 with 1/ε∞ of exact exchange, in one snapshot of PET-MAD's zero-point and 300 K vibrations. The sheet is cut from the 2H crystal, as r²SCAN+rVV10 relaxes that. Its edges are the free sheet's in HSE06, each moved as spin–orbit coupling moves r²SCAN's. The code is our DFT code, but for the crystal, the spin–orbit shifts and the glass's ε∞, which are VASP's.", "check_against_measurements": {"summary": "This method failed its check, against 20 barriers for holes by photoemission on MoS₂ and WS₂ of one or more layers. A change of insulator was 1.31 eV off (root mean square), where 0.5 was allowed and predicting no change gives 1.28. The values were 1.0 eV off, and the worst, one each of TiO₂ and ZnO, 2.5 eV. Three changes of channel on silica were 0.95 eV off, against 0.57. Six conduction edges by internal photoemission were from 0.4 eV too low to 1.4 eV too high. These figures are from before hydrogen was tethered to the anions in the melt. The channel's gap, which the barrier for electrons subtracts, is unchecked, as are the density, the permittivity and the bonds.", "properties": {}}, "caveats": ["The barriers rest on the dipoles of the film's faces, which the potential and the assumed amount of hydrogen set, and the standard errors leave that out. The potential feels no long-range field, and nothing keeps a film unpolarised. So a stack's barriers are for the film's middle, between faces whose own can differ by 2 eV. An insulator that is grown on a sheet may meet it quite differently, and its screening of the sheet's gap isn't included.", "A stack has a gap if r²SCAN gives it over 0.3 eV at its one k-point. The others are averaged in, and the mean is unsound if they are the majority.", "By our own rule, a cell is partly crystallised if its cations' strongest Bragg peak is over half a perfect crystal's. Glassy ones have 0.15 to 0.4 of it, and some lie between.", "The hybrid's gaps of these glasses can miss those of real films by about 2 eV either way. Silica's is 9.9 eV against a measured 8.9 (Afanas'ev and Stesmans, 2000).", "The quick quench leaves defects in some films, such as molecules of water, or silicon with under four anions."], "against_photoemission": "This very pair wasn't compared. In the check's Al₂O₃ on monolayer WS₂, the barrier for holes is 0.32 eV above one group's measured value. This design may miss by another amount.", "this_stack": {"electron_barrier_ev": 0.311, "hole_barrier_ev": 3.593, "r2scan_gap_at_one_k_point_ev": 1.593}, "mean_of_all_stacks": {"electron_barrier_ev": 0.764, "hole_barrier_ev": 3.139, "percent_with_a_gap": 100.0}, "partly_crystallised": false, "strongest_bragg_peak_of_the_cations": 0.235, "closest_pair_across_without_hydrogen": {"atoms": "S–O", "angstrom": 2.85}, "hydrogens_on_no_anion": 0, "quench_ps": 14.4, "structure_from_learned_potential": {"lattice_angstrom": [[10.97, 0.0, 0.0], [-5.485, 9.5, 0.0], [0.0, 0.0, 26.13]], "sites_fractional": [["W", 0.1735, 0.6719, 0.0593], ["S", 0.8417, 0.3396, 0.9984], ["S", 0.8408, 0.3384, 0.1185], ["W", 0.3416, 0.0055, 0.0599], ["S", 0.0073, 0.6718, 0.9995], ["S", 0.0066, 0.6704, 0.1194], ["W", 0.1741, 0.1724, 0.0598], ["S", 0.8416, 0.8393, 0.9989], ["S", 0.8384, 0.8387, 0.1184], ["W", 0.3398, 0.5046, 0.0583], ["S", 0.0087, 0.1717, 0.9992], ["S", 0.0058, 0.1722, 0.1186], ["W", 0.5076, 0.8395, 0.0582], ["S", 0.1736, 0.5063, 0.9991], ["S", 0.1735, 0.5046, 0.118], ["W", 0.5064, 0.3377, 0.0592], ["S", 0.1733, 0.0034, 0.0016], ["S", 0.1733, 0.0049, 0.1196], ["W", 0.6741, 0.672, 0.058], ["S", 0.3396, 0.3372, 0.9995], ["S", 0.3405, 0.3403, 0.1192], ["W", 0.8402, 0.0056, 0.0584], ["S", 0.5065, 0.6717, 0.9983], ["S", 0.5075, 0.6721, 0.117], ["W", 0.6738, 0.1735, 0.058], ["S", 0.3398, 0.8388, 0.9993], ["S", 0.3416, 0.8378, 0.1188], ["W", 0.8402, 0.5047, 0.0589], ["S", 0.505, 0.1713, 0.999], ["S", 0.5083, 0.1725, 0.1194], ["W", 0.0056, 0.8366, 0.0598], ["S", 0.6729, 0.504, 0.9989], ["S", 0.6736, 0.5065, 0.1185], ["W", 0.0069, 0.3387, 0.0584], ["S", 0.6745, 0.0061, 0.9982], ["S", 0.6738, 0.0081, 0.1171], ["Al", 0.311, 0.1711, 0.6221], ["O", 0.2504, 0.8934, 0.3138], ["O", 0.4524, 0.945, 0.2408], ["O", 0.5903, 0.4761, 0.2892], ["O", 0.9756, 0.7588, 0.6494], ["O", 0.558, 0.3997, 0.409], ["O", 0.183, 0.7251, 0.4711], ["Al", 0.9753, 0.2342, 0.269], ["Al", 0.6625, 0.1814, 0.7441], ["O", 0.6234, 0.7883, 0.7653], ["Al", 0.6181, 0.0955, 0.4575], ["Al", 0.627, 0.4025, 0.8], ["Al", 0.7073, 0.4081, 0.2832], ["O", 0.573, 0.0438, 0.6248], ["O", 0.5321, 0.1984, 0.451], ["O", 0.7178, 0.514, 0.6513], ["O", 0.9243, 0.6348, 0.7541], ["O", 0.9038, 0.1986, 0.6166], ["O", 0.5054, 0.9225, 0.4415], ["Al", 0.0409, 0.0856, 0.3585], ["Nb", 0.3767, 0.1979, 0.4061], ["O", 0.1467, 0.1429, 0.6019], ["O", 0.2077, 0.096, 0.3529], ["O", 0.3479, 0.6452, 0.2113], ["Nb", 0.5177, 0.5984, 0.7778], ["O", 0.4095, 0.8005, 0.8122], ["O", 0.5694, 0.2293, 0.7006], ["O", 0.4941, 0.2584, 0.8318], ["Nb", 0.412, 0.9483, 0.6648], ["Nb", 0.9876, 0.1301, 0.5726], ["O", 0.6522, 0.8675, 0.2113], ["O", 0.2734, 0.1252, 0.7552], ["Al", 0.1428, 0.9082, 0.3663], ["O", 0.3998, 0.3309, 0.6592], ["O", 0.5193, 0.9818, 0.7277], ["O", 0.8373, 0.9445, 0.5681], ["O", 0.8639, 0.7, 0.5544], ["O", 0.7594, 0.2225, 0.4194], ["O", 0.8941, 0.2514, 0.3289], ["Al", 0.1982, 0.7112, 0.3314], ["Al", 0.7436, 0.1909, 0.6351], ["O", 0.0384, 0.4336, 0.7331], ["O", 0.9348, 0.3377, 0.8318], ["O", 0.7208, 0.8946, 0.3915], ["Al", 0.0885, 0.1693, 0.4687], ["O", 0.6349, 0.2248, 0.2714], ["O", 0.9762, 0.9096, 0.377], ["Nb", 0.5436, 0.5101, 0.3553], ["Al", 0.9327, 0.2813, 0.3964], ["O", 0.022, 0.5513, 0.6276], ["Al", 0.5632, 0.9081, 0.7801], ["O", 0.7362, 0.3275, 0.6], ["O", 0.8103, 0.7443, 0.4681], ["Nb", 0.037, 0.7967, 0.719], ["O", 0.0469, 0.4316, 0.4316], ["Al", 0.1004, 0.1265, 0.7559], ["O", 0.0762, 0.1681, 0.2978], ["O", 0.1699, 0.2039, 0.8181], ["O", 0.8326, 0.5148, 0.4364], ["Nb", 0.0831, 0.5407, 0.4931], ["O", 0.8042, 0.0951, 0.2536], ["O", 0.7974, 0.2072, 0.6994], ["O", 0.216, 0.8228, 0.7362], ["O", 0.2618, 0.2254, 0.4509], ["O", 0.5759, 0.4656, 0.7463], ["O", 0.328, 0.7584, 0.3797], ["O", 0.1974, 0.5613, 0.5465], ["O", 0.1748, 0.3597, 0.9091], ["O", 0.8493, 0.5177, 0.2467], ["O", 0.9279, 0.5278, 0.5281], ["Al", 0.2538, 0.7987, 0.8026], ["O", 0.4697, 0.1623, 0.3497], ["O", 0.0058, 0.1693, 0.4084], ["O", 0.0573, 0.3653, 0.2267], ["O", 0.4213, 0.5819, 0.8394], ["O", 0.1128, 0.6349, 0.821], ["O", 0.9413, 0.1392, 0.7656], ["O", 0.1309, 0.2453, 0.7028], ["Nb", 0.5357, 0.8317, 0.3657], ["O", 0.0389, 0.2529, 0.5149], ["Al", 0.2006, 0.5919, 0.6146], ["O", 0.2937, 0.0201, 0.6525], ["O", 0.0237, 0.0097, 0.4998], ["Al", 0.8079, 0.8034, 0.4053], ["Al", 0.3221, 0.8503, 0.4349], ["Nb", 0.3036, 0.1267, 0.8238], ["O", 0.2692, 0.973, 0.4184], ["Al", 0.9744, 0.2557, 0.7136], ["Al", 0.8111, 0.5852, 0.4959], ["Nb", 0.9679, 0.4811, 0.788], ["O", 0.3759, 0.5226, 0.731], ["O", 0.7563, 0.6522, 0.3672], ["Al", 0.57, 0.3827, 0.6865], ["O", 0.2346, 0.4687, 0.6365], ["Al", 0.0985, 0.1959, 0.8808], ["O", 0.7489, 0.3588, 0.7785], ["Nb", 0.8797, 0.5874, 0.6117], ["O", 0.5859, 0.0116, 0.3359], ["O", 0.3079, 0.401, 0.2598], ["O", 0.9186, 0.0972, 0.8749], ["Nb", 0.4231, 0.062, 0.2848], ["O", 0.5019, 0.6356, 0.3847], ["Al", 0.6908, 0.3446, 0.4124], ["Al", 0.4802, 0.7977, 0.2364], ["O", 0.208, 0.1176, 0.8956], ["Al", 0.8628, 0.1522, 0.8233], ["Al", 0.2673, 0.2423, 0.2959], ["Al", 0.8847, 0.8552, 0.5239], ["Al", 0.722, 0.145, 0.3014], ["O", 0.0526, 0.7122, 0.3644], ["Al", 0.8761, 0.5882, 0.3738], ["O", 0.6526, 0.5578, 0.8315], ["O", 0.426, 0.1937, 0.5708], ["Al", 0.2869, 0.3969, 0.6816], ["O", 0.2625, 0.9434, 0.8345], ["O", 0.3577, 0.3399, 0.3533], ["O", 0.7692, 0.4169, 0.3484], ["O", 0.3363, 0.1548, 0.2578], ["O", 0.0105, 0.9383, 0.7424], ["Al", 0.2182, 0.5069, 0.2455], ["Nb", 0.6047, 0.2662, 0.5459], ["O", 0.6524, 0.4382, 0.517], ["O", 0.3165, 0.7688, 0.637], ["O", 0.1711, 0.5717, 0.2977], ["O", 0.6865, 0.0827, 0.7996], ["O", 0.5086, 0.7603, 0.3006], ["O", 0.6598, 0.1395, 0.521], ["H", 0.7505, 0.0021, 0.2323], ["H", 0.6894, 0.8067, 0.2039], ["H", 0.9189, 0.4923, 0.2377], ["H", 0.4032, 0.4485, 0.2469], ["H", 0.3976, 0.6603, 0.837], ["H", 0.2098, 0.0657, 0.9253], ["H", 0.6347, 0.5635, 0.8673], ["H", 0.2506, 0.4361, 0.8908]]}, "structure_after_r2scan": {"lattice_angstrom": [[10.97, 0.0, 0.0], [-5.485, 9.5, 0.0], [0.0, 0.0, 26.13]], "sites_fractional": [["W", 0.1931, 0.6698, 0.0573], ["S", 0.8604, 0.3376, 0.9954], ["S", 0.8596, 0.3358, 0.116], ["W", 0.3611, 0.003, 0.0573], ["S", 0.0269, 0.6703, 0.997], ["S", 0.0253, 0.6678, 0.1175], ["W", 0.193, 0.1701, 0.057], ["S", 0.8606, 0.836, 0.9964], ["S", 0.8573, 0.836, 0.1169], ["W", 0.3588, 0.5026, 0.0561], ["S", 0.0265, 0.1684, 0.9964], ["S", 0.0253, 0.1699, 0.1164], ["W", 0.5266, 0.8367, 0.056], ["S", 0.1931, 0.5054, 0.9964], ["S", 0.1914, 0.5008, 0.116], ["W", 0.5257, 0.3362, 0.0565], ["S", 0.1924, 0.0005, 0.9989], ["S", 0.1933, 0.003, 0.1173], ["W", 0.6928, 0.6694, 0.056], ["S", 0.359, 0.3357, 0.9964], ["S", 0.3597, 0.3371, 0.1168], ["W", 0.8595, 0.0029, 0.056], ["S", 0.5259, 0.6693, 0.9959], ["S", 0.5262, 0.6691, 0.1157], ["W", 0.6933, 0.1711, 0.0553], ["S", 0.359, 0.8362, 0.9967], ["S", 0.3614, 0.8366, 0.1169], ["W", 0.8598, 0.5027, 0.0564], ["S", 0.5246, 0.1694, 0.9961], ["S", 0.5282, 0.1709, 0.1166], ["W", 0.0248, 0.8346, 0.0577], ["S", 0.6926, 0.5024, 0.9962], ["S", 0.6928, 0.503, 0.1163], ["W", 0.0262, 0.3364, 0.0556], ["S", 0.6933, 0.0032, 0.9955], ["S", 0.6936, 0.0062, 0.1149], ["Al", 0.3076, 0.1652, 0.6236], ["O", 0.2458, 0.9022, 0.317], ["O", 0.4448, 0.9511, 0.2433], ["O", 0.5859, 0.4806, 0.2926], ["O", 0.9778, 0.7636, 0.6444], ["O", 0.5526, 0.4056, 0.4134], ["O", 0.175, 0.7346, 0.4732], ["Al", 0.9711, 0.2414, 0.2711], ["Al", 0.6517, 0.1781, 0.7467], ["O", 0.6221, 0.7856, 0.7648], ["Al", 0.614, 0.0982, 0.4586], ["Al", 0.6234, 0.4023, 0.8002], ["Al", 0.7042, 0.4141, 0.2868], ["O", 0.5631, 0.0362, 0.6276], ["O", 0.5289, 0.2028, 0.4545], ["O", 0.7139, 0.509, 0.6507], ["O", 0.9317, 0.6354, 0.7454], ["O", 0.9086, 0.198, 0.6291], ["O", 0.4981, 0.9259, 0.4428], ["Al", 0.0343, 0.0919, 0.3613], ["Nb", 0.371, 0.2034, 0.4093], ["O", 0.1433, 0.1356, 0.6014], ["O", 0.2012, 0.1029, 0.3561], ["O", 0.344, 0.6506, 0.2122], ["Nb", 0.5121, 0.5958, 0.7768], ["O", 0.4072, 0.7929, 0.8116], ["O", 0.5591, 0.2257, 0.7029], ["O", 0.4897, 0.2522, 0.8288], ["Nb", 0.3999, 0.9366, 0.6673], ["Nb", 0.9854, 0.133, 0.5775], ["O", 0.6485, 0.8748, 0.216], ["O", 0.2716, 0.1234, 0.7524], ["Al", 0.1365, 0.9154, 0.369], ["O", 0.3972, 0.3287, 0.658], ["O", 0.5121, 0.9764, 0.7291], ["O", 0.8311, 0.9519, 0.5712], ["O", 0.848, 0.7018, 0.5563], ["O", 0.756, 0.2296, 0.4222], ["O", 0.89, 0.2598, 0.3315], ["Al", 0.1917, 0.719, 0.3327], ["Al", 0.7329, 0.1825, 0.6391], ["O", 0.0308, 0.4231, 0.7251], ["O", 0.9408, 0.3304, 0.8241], ["O", 0.7135, 0.9012, 0.3929], ["Al", 0.0799, 0.1708, 0.4721], ["O", 0.6303, 0.231, 0.2749], ["O", 0.9697, 0.916, 0.3799], ["Nb", 0.5397, 0.5146, 0.3583], ["Al", 0.9281, 0.288, 0.3986], ["O", 0.017, 0.5483, 0.6276], ["Al", 0.5614, 0.9046, 0.7807], ["O", 0.7325, 0.3178, 0.6015], ["O", 0.7963, 0.748, 0.4704], ["Nb", 0.0456, 0.7994, 0.7134], ["O", 0.0414, 0.4382, 0.4341], ["Al", 0.0974, 0.1227, 0.7524], ["O", 0.0725, 0.1776, 0.3013], ["O", 0.1635, 0.1966, 0.8148], ["O", 0.83, 0.5226, 0.4402], ["Nb", 0.073, 0.55, 0.4939], ["O", 0.8001, 0.1005, 0.2572], ["O", 0.7827, 0.2012, 0.7028], ["O", 0.2255, 0.8215, 0.7314], ["O", 0.2541, 0.2281, 0.4543], ["O", 0.5723, 0.4652, 0.746], ["O", 0.3191, 0.7628, 0.3818], ["O", 0.1877, 0.5618, 0.5452], ["O", 0.1711, 0.3486, 0.9065], ["O", 0.8533, 0.5312, 0.2554], ["O", 0.9211, 0.5372, 0.5322], ["Al", 0.2532, 0.7922, 0.7987], ["O", 0.4631, 0.1673, 0.3537], ["O", 0.9998, 0.1755, 0.4117], ["O", 0.0532, 0.3724, 0.2289], ["O", 0.4092, 0.568, 0.8374], ["O", 0.1104, 0.6271, 0.8138], ["O", 0.9338, 0.1275, 0.7588], ["O", 0.131, 0.2424, 0.7001], ["Nb", 0.5265, 0.8358, 0.3675], ["O", 0.0299, 0.2517, 0.5199], ["Al", 0.1936, 0.5856, 0.6142], ["O", 0.2825, 0.0098, 0.6528], ["O", 0.0137, 0.0093, 0.5017], ["Al", 0.7997, 0.8095, 0.4074], ["Al", 0.3155, 0.8565, 0.4368], ["Nb", 0.2984, 0.1203, 0.8211], ["O", 0.2634, 0.9799, 0.4211], ["Al", 0.964, 0.2423, 0.705], ["Al", 0.7983, 0.5896, 0.4989], ["Nb", 0.966, 0.472, 0.7813], ["O", 0.375, 0.5252, 0.7275], ["O", 0.7515, 0.6575, 0.3704], ["Al", 0.5652, 0.3805, 0.6868], ["O", 0.2307, 0.4607, 0.6319], ["Al", 0.0921, 0.1858, 0.8779], ["O", 0.7471, 0.3604, 0.7789], ["Nb", 0.8764, 0.5868, 0.6114], ["O", 0.5796, 0.0186, 0.3384], ["O", 0.3048, 0.4105, 0.2637], ["O", 0.9132, 0.0866, 0.8698], ["Nb", 0.419, 0.0686, 0.2874], ["O", 0.4976, 0.642, 0.3862], ["Al", 0.6854, 0.3505, 0.4168], ["Al", 0.4737, 0.804, 0.237], ["O", 0.1963, 0.1021, 0.8914], ["Al", 0.8619, 0.1439, 0.8178], ["Al", 0.2629, 0.2503, 0.2991], ["Al", 0.8727, 0.8578, 0.5266], ["Al", 0.7177, 0.1507, 0.3042], ["O", 0.0469, 0.7188, 0.3668], ["Al", 0.8709, 0.5936, 0.3767], ["O", 0.6464, 0.5561, 0.8314], ["O", 0.4215, 0.1853, 0.5723], ["Al", 0.2838, 0.3955, 0.6796], ["O", 0.2587, 0.9366, 0.8291], ["O", 0.3541, 0.3458, 0.3568], ["O", 0.7602, 0.4213, 0.3528], ["O", 0.3331, 0.1633, 0.2618], ["O", 0.0126, 0.9341, 0.7386], ["Al", 0.2139, 0.5144, 0.2467], ["Nb", 0.6008, 0.2609, 0.5478], ["O", 0.6474, 0.4348, 0.5204], ["O", 0.3112, 0.7611, 0.6366], ["O", 0.1675, 0.5808, 0.2988], ["O", 0.6819, 0.0796, 0.8], ["O", 0.4965, 0.768, 0.3025], ["O", 0.6564, 0.1348, 0.5224], ["H", 0.7463, 0.008, 0.2349], ["H", 0.6796, 0.8232, 0.1953], ["H", 0.9234, 0.5094, 0.2436], ["H", 0.3968, 0.4542, 0.248], ["H", 0.3891, 0.6488, 0.8366], ["H", 0.1985, 0.0476, 0.9203], ["H", 0.6319, 0.5657, 0.8671], ["H", 0.2458, 0.4263, 0.8883]]}, "definitions": "The barrier for holes is the channel's valence edge less the insulator's, and that for electrons is the insulator's conduction edge less the channel's. By our own rule, the glass's valence edge passes over one filled level for every 20 anions, which in oxides usually puts it 0.2 to 0.7 eV under the highest, and with nitrogen can put it further. Its conduction edge passes over up to as many empty levels that are spread over fewer than ten atoms.", "run_times": ["r²SCAN and HSE06 on the channel in our DFT code, 2 runs (3 to 12 atoms): 22 to 28 s each on 16 vCPUs (AMD EPYC, Intel Xeon).", "melt, quench and vibrations of the glass with PET-MAD, 6 runs (112 atoms): 2,189 to 4,916 s each on 4 vCPUs (AMD EPYC).", "r²SCAN relaxation of the glass in our DFT code, 6 runs (112 atoms): 214 to 673 s each on 16 vCPUs (AMD EPYC, Intel Xeon).", "levels of the glass in our DFT code, once with HSE06 and twice with dielectric-dependent PBE0, 6 runs (112 atoms): 176 to 560 s each on 16 vCPUs (AMD EPYC, Intel Xeon).", "melt and quench of the film with PET-MAD, 16 runs (135 atoms): 810 to 2,739 s each on 4 vCPUs (AMD EPYC, Intel Xeon).", "relaxation of the sheet on the film with PET-MAD and D3, 16 runs (171 atoms): 274 to 690 s each on 4 vCPUs (AMD EPYC, Intel Xeon).", "r²SCAN+rVV10 relaxation of the stack in our DFT code, 16 runs (171 atoms): 51 to 318 s each on 16 vCPUs (AMD EPYC, Intel Xeon)."]}